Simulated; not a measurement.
{"formula": "Ac2CuO4", "space_group": "I4/mmm", "property": "electric field gradients and quadrupole couplings", "method": {"name": "r²SCAN+U (U = 3 eV on Cu)", "program": "dft", "known_error": "In our tests on 74 crystals, none a known magnet or with a U, 83 quadrupole couplings lay typically 10% from the measured ones, but small ones can be far off, and in four salts with nearly degenerate d orbitals Fe's Mössbauer splittings were mostly 1.6 to 3 times too large."}, "notes": ["The gradients are for atoms at rest. Vzz is the tensor's principal value of largest size. A coupling is the size of eQVzz/h, for the isotope's tabulated quadrupole moment Q (Stone, IAEA, INDC(NDS)-0833, 2021). A site's number counts its element's sites in the structure's order.", "We haven't compared a gradient at Ac with measurement, so the known error doesn't cover it.", "The gradients are those of the magnetic state, whose order, uneven filling of the orbitals or slight distortion can give a site a gradient or an asymmetry that the structure's symmetry forbids. Where it makes a site's atoms differ, the largest is given. An NQR line leaves out the hyperfine field of that order, which would split it.", "The values leave out spin–orbit coupling.", "The remaining notes are on the crystal's structure and ground state.", "In our tests on ten oxides and oxychlorides of divalent Cu, the gap in r²SCAN with a U missed measured ones by 0.4 eV on average, and was from 1.0 too narrow to 0.4 too wide.", "r²SCAN+U can choose the wrong magnetic order, or give one to a crystal that really has none."], "caution": "The crystal's structure or ground state is in some doubt; see the notes after the results.", "structure": {"cell": {"a": 3.852, "c": 13.794}, "sites": [["Cu", "2a", 0, 0, 0], ["Ac", "4e", 0, 0, 0.362], ["O", "4c", 0, 0.5, 0], ["O", "4e", 0, 0, 0.1816]], "relaxed_in": "r²SCAN+U (U = 3 eV on Cu)", "starting_structure": "a calculated one from the Alexandria database"}, "values": {"sites": {"Cu": {"Vzz_1e21_V_per_m2": -12.1, "asymmetry": 0.0, "Vzz_axis": "along c", "isotope": "63Cu", "quadrupole_coupling_size_MHz": 64.3, "highest_NQR_line_MHz": 32.2}, "Ac": {"Vzz_1e21_V_per_m2": -32.0, "asymmetry": 0.0}, "O1": {"Vzz_1e21_V_per_m2": 8.25, "asymmetry": 0.45, "isotope": "17O", "quadrupole_coupling_size_MHz": 5.11, "highest_NQR_line_MHz": 1.48}, "O2": {"Vzz_1e21_V_per_m2": -2.07, "asymmetry": 0.0, "isotope": "17O", "quadrupole_coupling_size_MHz": 1.28, "highest_NQR_line_MHz": 0.385}}}, "ground_state": {"method": "r²SCAN+U", "program": "dft", "energy_above_hull_meV_per_atom": 0, "magnetic_order": "antiferromagnetic"}, "notes_on_the_results": {"notes": ["By Löwdin's projections, Cu's d orbitals hold 9.32 electrons, and dxy + dx²−y² − (dxz + dyz)/2 − dz² is −0.58, with z along the axis of Vzz. These counts move charge from anions to cations, so they compare only between sites with like neighbours, and to about 0.03 electron. A positive imbalance makes Vzz more positive, but uneven p orbitals, which aren't counted, often outweigh it.", "The remaining notes are on the crystal's structure and ground state.", "The electrons with a U may settle in several states, and this is the lowest that a search found in this cell."]}, "run_times": {"this_property": ["r²SCAN+U single point with electric field gradients (14 atoms, 200 k-points, spin-polarised): 40 s on 16 vCPUs (Intel Xeon).", "r²SCAN+U single point (14 atoms, 200 k-points, spin-polarised): 14 s on 16 vCPUs (AMD EPYC).", "Together these used 14 vCPU-minutes."]}}